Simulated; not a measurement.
{"formula": "SrMg11Pd", "space_group": "C2/m", "property": "relaxed structure and formation energy", "method": {"name": "r²SCAN", "program": "dft", "known_error": "On alloys and other crystals with few anions or none in our tests, it missed measured formation enthalpies by 0.05 eV per atom and volumes by 1.5% on average. Its competing phases and elements may have used one too. Put on one zero, their energies agreed within 0.13 meV per atom in nine of ten, but about one magnetic run in fifty ended in another state."}, "notes": ["A learned potential took the relaxation's first steps, and DFT finished it. No distortion of lower symmetry was looked for, except any that an order of spins or orbitals brings, so the crystal may be unstable against one.", "The hull is built from a list of measured and predicted phases of these elements, in the same method. Most of those were relaxed by a learned potential and then loosely by DFT, which in a few left the potential's cell as it was.", "In our tests the cohesive energies of 22 transition metals missed by 0.4 eV per atom on average, and a compound carries its elements' errors in proportion.", "The states at the Fermi level are averaged over about 0.1 eV.", "A label such as Mg1 counts that element's sites, in the structure's order.", "The formation energy is relative to fcc Sr (ferromagnetic in r²SCAN, unlike the real metal; the moments lower that metal by about 8 meV per Sr atom), hcp Mg and fcc Pd (ferromagnetic in r²SCAN, unlike the real metal; the moments lower that metal by about 10 meV per Pd atom).", "Our list of phases has no other structure of this formula, so none was compared."], "structure": {"cell": {"a": 5.737, "b": 14.522, "c": 7.759, "beta": 110.13}, "sites": [["Sr", "2a", 0, 0, 0], ["Mg", "2c", 0, 0, 0.5], ["Mg", "4e", 0.25, 0.25, 0], ["Mg", "8j", 0.0979, 0.3945, 0.2287], ["Mg", "8j", 0.1872, 0.1713, 0.3622], ["Pd", "2d", 0, 0.5, 0.5]], "relaxed_in": "r²SCAN", "before_relaxation": {"source": "a calculated one from the Alexandria database", "space_group": "C2/m", "cell": {"a": 5.692, "b": 14.613, "c": 7.816, "beta": 109.47}, "sites": [["Sr", "2a", 0, 0, 0], ["Mg", "2c", 0, 0, 0.5], ["Mg", "4e", 0.25, 0.25, 0], ["Mg", "8j", 0.0972, 0.3951, 0.2273], ["Mg", "8j", 0.1842, 0.172, 0.3621], ["Pd", "2d", 0, 0.5, 0.5]]}}, "values": {"formation_energy_eV_per_atom": -0.144, "energy_above_hull_meV_per_atom": 25, "cohesive_energy_eV_per_atom": 2.05, "band_gap_eV": 0.0, "states_at_fermi_level_per_eV_per_atom": 0.54, "unenhanced_sommerfeld_coefficient_mJ_per_K2_per_mol_of_atoms": 1.28, "density_g_per_cm3": 2.52, "volume_Å3_per_atom": 23.34, "magnetic_order": "none", "dimensions_of_bonding": 3, "is_polar": false, "nearest_neighbours_Å": {"Mg–Pd": 2.81, "Mg–Mg": 2.87, "Sr–Mg": 3.62}, "neighbours": {"Sr": "18 Mg at 3.62 to 3.90 Å and 2 Pd at 3.95 Å", "Mg1": "2 Pd at 2.87 Å, 8 Mg (4 at 2.96 and 4 at 3.05 Å) and 2 Sr at 3.88 Å [icosahedron]", "Mg2": "10 Mg at 2.87 to 3.26 Å and 2 Sr at 3.90 Å [icosahedron]", "Mg3": "1 Pd at 2.81 Å, 9 Mg at 2.96 to 3.39 Å and 2 Sr at 3.62 and 3.69 Å [distorted icosahedron]", "Mg4": "12 Mg at 3.04 to 3.67 Å, 1 Pd at 3.04 Å and 1 Sr at 3.63 Å", "Pd": "10 Mg (4 at 2.81, 2 at 2.87 and 4 at 3.04 Å) and 2 Sr at 3.95 Å [icosahedron]"}, "lowest_mixture_of_other_formulas": [{"formula": "Sr2Mg17", "space_group": "P6_3/mmc", "share_of_atoms": 0.541, "formation_energy_eV_per_atom": -0.053, "structure_is_from": "the Materials Project"}, {"formula": "Mg26Pd7", "space_group": "Fm-3", "share_of_atoms": 0.363, "formation_energy_eV_per_atom": -0.366, "structure_is_by_analogy": true}, {"formula": "Sr6Mg23", "space_group": "Fm-3m", "share_of_atoms": 0.097, "formation_energy_eV_per_atom": -0.082, "structure_is_from": "the Materials Project"}], "energy_above_that_mixture_meV_per_atom": 25}, "notes_on_the_results": {"notes": ["The relaxed crystal is itself among the listed phases, one from Alexandria.", "No moments survive from a start with parallel spins."]}, "run_times": {"relaxation_and_ground_state": ["The learned potential PET-MAD, first guess at the structure, which DFT may not use (13 atoms): 13 s on 4 vCPUs (AMD EPYC).", "r²SCAN single point, 3 runs (13 atoms): from 9 s (120 k-points, light settings) to 19 s (36 k-points, spin-polarised) on 4 vCPUs (AMD EPYC), summing to 45 s.", "r²SCAN single point (13 atoms, 375 k-points): 25 s on 16 vCPUs (AMD EPYC).", "r²SCAN relaxation (13 atoms, 160 k-points, 4 steps): 14 s on 16 vCPUs (AMD EPYC).", "r²SCAN relaxation (13 atoms, 375 k-points, 4 steps): 4 s on one H100 GPU.", "r²SCAN single point with band energies (13 atoms, 192 k-points, bands at 243 k-points): 17 s on 16 vCPUs (AMD EPYC).", "Together these used 19 vCPU-minutes and 4 s of an H100."]}}